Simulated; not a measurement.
{"formula": "Bi2Te3", "space_group": "Fmm2", "property": "band gap", "method": {"name": "HSE06, without phonons or spin–orbit coupling, but for the values that name the coupling", "program": "dft", "known_error": "In our tests on 56 compounds of Tl, Pb or Bi, HSE06 without spin–orbit coupling missed the measured gap by 0.5 eV on average, and was usually too wide."}, "notes": ["The change that spin–orbit coupling makes to the gap is from HSE06 made self-consistent with it.", "The gap with the coupling is the one to compare with measurement.", "In our tests on 16 gaps under 4 eV, HSE06 with the coupling was 0.2 eV narrower than measured on average, and it can be 1 eV narrower in an ionic crystal.", "The remaining notes are on the crystal's structure and ground state.", "The ground state's two gaps alone don't show whether spin–orbit coupling has inverted the bands."], "caution": "Some of these results are doubtful; see the notes after them.", "values": {"band_gap_eV": 0.79, "gap_type": "direct", "valence_top_at": "Γ", "conduction_bottom_at": "Γ", "least_direct_gap_eV": 0.79, "band_gap_with_spin_orbit_eV": 0.17, "gap_type_with_spin_orbit": "indirect, but nearly direct", "least_direct_gap_with_spin_orbit_eV": 0.19}, "measured": ["Measured on Bi2Te3 (rhombohedral tetradymite, R-3m): band gap 0.13 eV (earlier experiments).", "Measured on Bi2Te3 (R-3m): band gap 0.15 eV (0 K).", "Measured on Bi2Te3 (R-3m): smallest direct gap 0.18 eV."], "structure": {"cell": {"a": 4.393, "b": 21.723, "c": 7.517}, "sites": [["Bi", "8c", 0, 0.0962, 0], ["Te", "4a", 0, 0, 0.3337], ["Te", "8c", 0, 0.1754, 0.6642]], "relaxed_in": "r²SCAN+rVV10", "starting_structure": "a calculated one from the Alexandria database"}, "ground_state": {"method": "r²SCAN+rVV10", "program": "dft", "energy_above_hull_meV_per_atom": 16, "band_gap_eV": 0.65, "band_gap_with_spin_orbit_eV": 0.14, "magnetic_order": "none"}, "notes_on_the_results": {"notes": ["In so narrow a gap the coupling may have inverted the bands, which this calculation doesn't check.", "The remaining notes are on the crystal's structure and ground state.", "The crystal's relaxation moved far from the starting structure.", "The crystal's relaxation began in space group C2 with 5 atoms in the primitive cell, and ended within 0.03 Å of the higher symmetry of space group Fmm2.", "The crystal lies 16 meV per atom above another structure of this formula, a measured one (COD 9012064) in space group R-3m."]}, "run_times": {"this_property": ["HSE06 single point with band energies, 2 runs (5 atoms, bands at 9 k-points): 27 s (54 k-points) and 44 s (108 k-points) on 16 vCPUs (AMD EPYC).", "HSE06+SOC single point with band energies, 2 runs (5 atoms, 54 k-points): 3.1 min (bands at 2 k-points) and 3.6 min (bands at 5 k-points) on 16 vCPUs (AMD EPYC).", "Together these used 2.1 vCPU-hours."]}}